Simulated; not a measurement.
{"formula": "CsCaHfF7", "space_group": "Cmcm", "property": "band gap", "method": {"name": "HSE06, without phonons or spin–orbit coupling, but for the values that name the coupling", "program": "dft"}, "notes": ["The change that spin–orbit coupling makes to the gap is from HSE06 made self-consistent with it.", "Coordinates of k are in the reciprocal axes of the conventional cell."], "values": {"band_gap_eV": 8.91, "gap_type": "indirect", "valence_top_at": "zone-boundary point k = (0, 1, 0)", "conduction_bottom_at": "Γ", "least_direct_gap_eV": 8.99, "least_direct_gap_at": "Γ", "band_gap_with_spin_orbit_eV": 8.91, "least_direct_gap_with_spin_orbit_eV": 8.98}, "structure": {"cell": {"a": 6.869, "b": 11.378, "c": 8.607}, "sites": [["Cs", "4a", 0, 0, 0], ["Ca", "4c", 0, 0.3102, 0.25], ["Hf", "4c", 0, 0.692, 0.25], ["F", "4c", 0, 0.5121, 0.25], ["F", "8f", 0, 0.3016, 0.5155], ["F", "8g", 0.1752, 0.8429, 0.25], ["F", "8g", 0.2078, 0.1441, 0.25]], "relaxed_in": "r²SCAN", "starting_structure": "a guess, made by putting other elements into another crystal's structure, and relaxing or resizing it with learned potentials"}, "ground_state": {"method": "r²SCAN", "program": "dft", "energy_above_hull_meV_per_atom": 0, "band_gap_eV": 7.55, "band_gap_with_spin_orbit_eV": 7.55, "magnetic_order": "none"}, "notes_on_the_results": {"on_the_method": {"known_error": "In our tests on 19 halides to which it gave over 6 eV, HSE06 was 2 eV narrower than the measured gap on average."}}, "run_times": {"this_property": ["HSE06 single point with band energies (20 atoms, 3×3×3 k-mesh, bands at 5 k-points): 12 s on 16 vCPUs (AMD EPYC).", "HSE06 single point (20 atoms, 16 k-points): 18 s on 16 vCPUs (Intel Xeon).", "HSE06+SOC single point (20 atoms, 16 k-points): 44 s on 16 vCPUs (AMD EPYC).", "Together these used 20 vCPU-minutes."]}}